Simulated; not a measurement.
{"formula": "SrCu8As4", "space_group": "I4/m", "property": "Bader charges", "method": {"name": "r²SCAN, with Bader's analysis of the density", "program": "our DFT code", "known_error": "In our tests on over 100 crystals, our DFT code's and VASP's mean charges of an element differed by 0.01 e in the median, and by about 0.3 e at most, in perchlorates, where our DFT code's match a calculation with all the electrons."}, "notes": ["A Bader charge is not an oxidation state: in a salt it's usually smaller, and in an alloy it also counts how the atoms share the space.", "Our own script averages the atoms' charges, and gives any maximum of the density on a bond between two like atoms of a non-metal or metalloid to those atoms.", "Electrons between the atoms, as in an electride, count as an atom's unless the density has a maximum there."], "structure": {"cell": {"a": 10.343, "c": 3.892}, "sites": [["Sr", "2a", 0, 0, 0], ["Cu", "8h", 0.0216, 0.3741, 0], ["Cu", "8h", 0.2104, 0.6761, 0], ["As", "8h", 0.249, 0.4321, 0]], "relaxed_in": "r²SCAN", "starting_structure": "a calculated one, made by putting other elements into a structure from the Materials Project or the Crystallography Open Database and relaxing it with the learned potential PET-OMat"}, "values": {"mean_charges_e": {"Sr": 1.47, "Cu": 0.18, "As": -0.72}, "mean_basin_volumes_Å3": {"Sr": 20.0, "Cu": 12.4, "As": 22.2}}, "ground_state": {"method": "r²SCAN", "program": "our DFT code", "energy_above_hull_meV_per_atom": 0, "magnetic_order": "none"}, "run_times": {"this_property": ["Our DFT code, r²SCAN single point with Bader charges (13 atoms, 648 k-points): 20 s on 16 vCPUs (AMD EPYC)."]}}